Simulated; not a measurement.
{"material": "amorphous SiO₂/largely crystalline HfO₂ with an oxide layer of 75% Po and 25% La", "family": "dipole layers between amorphous silica and largely crystalline hafnia", "design": {"dopant": "La", "codopant": "Po", "share": 75}, "added_cations_1e14_per_cm2": {"La": 1.81, "Po": 5.44}, "method": "Learned potentials made this structure. NEP89 quenched the two films, and PET-MAD relaxed them, and then, with every mass set to 25 u, melted the middle of the stack at 5000 K, held it at 3200 K for 4.5 ps, cooled it to 1400 K in 9 ps and then to 100 K, and relaxed it. r²SCAN at 500 eV (PAW, Γ point, dipole correction) then relaxed it for up to 12 steps, towards 0.12 eV/Å. Atoms tagged 0 stayed where the potentials put them, and those tagged 2 moved as one body. The undoped stacks' and crystalline oxides' values were calculated beforehand in the DFT code, with the same PAW files. A threshold shift is the vacuum step of a blank, which is the same stack with a layer of HfO₂, less this stack's.", "check_against_measurements": "This method missed its check: for six elements, differences between mean shifts were 0.32 V off, where 0.25 was allowed and predicting no change gives 0.44. That supports a large change's direction, and not its size. The other quantities are unchecked. No measured shift was compared for Po.", "limits": "There is no silicon channel, gate metal or fixed charge, and the layer was put at the interface by hand. The potentials have no explicit long-range electrostatics. PET-MAD's energies favour large dipoles more than r²SCAN's do, so it probably exaggerates differences between layers. The slab's free faces can set its gap. The melt's height is fixed by an assumed volume for each oxide, which the added thickness mostly repeats.", "note": "This is one small glass. Its step scatters from glass to glass by 0.6 to 1.2 V, depending on the layer, so only the mean of many is a prediction. A state's shares are as the DFT code divides it among the atoms, and another division would give other shares.", "zero_of_the_shifts": "The blank only adds HfO₂ to HfO₂, which should shift nothing, yet its vacuum step lies 0.26 ± 0.05 V from that of the stack with no layer, for an unknown cause. So the zero of these shifts is unsure by about that much, and those from the blank were mostly more negative than the measured ones.", "threshold_shift_of_all_cells_V": {"mean": -0.697, "standard_error": 0.066, "cells": 127, "mean_from_the_stack_with_no_layer": -0.438}, "r2SCAN": {"vacuum_step_hafnia_less_silica_eV": -1.325, "slab_gap_eV": 2.974, "highest_filled_state_shares": {"O": 0.94, "Si": 0.0, "Hf": 0.06, "Po": 0.0, "La": 0.0}, "lowest_empty_state_shares": {"O": 0.49, "Si": 0.01, "Hf": 0.03, "Po": 0.46, "La": 0.01}, "threshold_shift_V": -0.234, "largest_force_left_eV_per_angstrom": 0.072, "dopants": {"La": {"effective_coordination_number": 5.79, "oxygen_bond_angstrom": 2.458, "share_of_its_oxygens_on_Si": 0.58, "share_of_its_oxygens_on_Hf": 0.08}, "Po": {"effective_coordination_number": 3.61, "oxygen_bond_angstrom": 2.075, "share_of_its_oxygens_on_Si": 0.58, "share_of_its_oxygens_on_Hf": 0.16}}, "Si_O_Si_bridges": 38, "oxygens_on_one_Si": 20, "O_O_bonds": 0}, "structure_from_the_learned_potentials": {"cell_angstrom": [10.5, 10.5, 30.0], "elements": "O O Si O O O O Si Si O O Si O O O Si O O Si Si Si O O Si O O O Si O O Si Si O O O O O Si Si O O O Si Si O O Si O O Si O O O O O O O O O Si O Si Si O O O O Si Si O O Si O Hf O Hf O Hf Hf O O Hf Hf O O O O Hf O O O O O O O Hf O Hf O Hf O Hf O O Hf O O Hf O O O Hf O Hf O O O O O Hf O O O Hf O O O O Hf Hf O Hf Hf Hf O O O Hf O O O O O Hf Po Po O O Po O La La O O O O O Po O Po O O Po O O O O", "tags": "01110100010100111001001000001100110001001010111011101010000110101111011111221112112122221122211211111212211122222222111112111212122112122221122211111111111111111111111", "positions_angstrom": [[2.293, 9.936, 7.375], [5.534, 0.301, 10.886], [7.748, 7.846, 11.847], [0.213, 6.642, 9.98], [10.026, 10.475, 7.58], [9.306, 8.266, 11.583], [7.614, 9.796, 6.271], [3.198, 8.731, 6.78], [0.568, 2.601, 8.848], [8.319, 4.343, 19.189], [9.346, 1.275, 5.483], [5.395, 9.778, 12.14], [1.461, 1.271, 8.856], [9.196, 4.045, 5.614], [7.984, 4.825, 10.032], [6.773, 5.822, 9.868], [3.758, 8.675, 14.836], [6.15, 9.936, 8.427], [1.002, 10.329, 8.274], [2.42, 7.835, 14.657], [3.392, 6.002, 7.657], [3.493, 7.612, 7.933], [8.069, 2.362, 12.944], [0.441, 7.893, 5.98], [5.853, 1.203, 6.465], [0.282, 7.858, 7.622], [1.754, 5.787, 7.723], [6.083, 5.442, 6.922], [4.237, 8.679, 11.731], [0.846, 2.878, 12.704], [0.398, 6.431, 8.432], [9.341, 2.633, 6.404], [5.519, 5.154, 10.679], [3.401, 3.754, 11.222], [2.081, 8.043, 5.708], [0.166, 2.857, 7.306], [4.703, 9.292, 6.299], [3.98, 4.957, 10.273], [6.062, 10.117, 6.81], [10.09, 9.16, 5.399], [3.208, 6.343, 10.779], [6.029, 2.026, 8.926], [3.026, 7.632, 11.768], [9.2, 10.286, 6.175], [0.237, 9.858, 9.73], [0.834, 3.903, 9.722], [10.334, 9.345, 15.572], [9.614, 5.577, 7.836], [1.41, 2.02, 18.868], [3.508, 2.612, 15.485], [9.775, 1.953, 9.761], [6.267, 6.156, 8.365], [5.074, 2.412, 15.325], [4.55, 5.86, 6.455], [1.054, 8.697, 14.636], [10.116, 6.56, 5.468], [7.469, 5.895, 6.149], [5.995, 3.833, 6.926], [8.076, 2.392, 7.383], [6.467, 0.537, 9.589], [5.05, 0.1, 13.481], [9.087, 5.544, 6.26], [9.601, 0.409, 10.346], [3.85, 4.76, 8.626], [1.562, 8.27, 11.478], [3.045, 3.876, 14.56], [9.768, 2.943, 17.307], [0.178, 7.425, 11.389], [6.465, 2.39, 7.408], [1.23, 10.008, 18.792], [7.08, 7.286, 10.503], [8.277, 2.351, 17.08], [8.115, 1.739, 15.587], [8.2, 5.818, 20.513], [4.768, 0.455, 22.592], [8.26, 1.716, 24.171], [5.128, 5.716, 16.017], [1.216, 0.672, 20.528], [1.336, 6.032, 20.377], [6.506, 2.868, 24.599], [8.01, 0.201, 9.995], [4.901, 0.584, 20.479], [10.006, 4.302, 23.068], [1.43, 7.386, 18.823], [4.767, 5.704, 22.586], [10.013, 0.426, 24.545], [1.256, 0.46, 22.587], [4.762, 6.964, 24.168], [6.269, 8.716, 15.874], [6.558, 9.835, 21.046], [10.015, 8.117, 24.598], [8.263, 8.432, 22.784], [4.764, 8.431, 22.779], [9.773, 6.989, 20.042], [2.804, 7.022, 13.28], [4.76, 1.716, 24.171], [4.8, 9.689, 19.136], [1.857, 0.894, 17.149], [7.787, 6.636, 12.955], [6.471, 3.189, 19.166], [2.917, 2.862, 17.012], [1.257, 1.717, 24.169], [3.222, 7.102, 20.495], [1.257, 3.184, 22.778], [1.259, 6.967, 24.164], [4.752, 2.059, 18.945], [7.865, 1.617, 18.493], [10.138, 8.617, 18.868], [6.516, 0.426, 24.542], [4.76, 3.178, 22.776], [3.009, 5.675, 24.53], [10.012, 9.554, 23.071], [8.255, 5.71, 22.587], [3.008, 4.297, 23.065], [8.257, 3.183, 22.78], [1.251, 5.708, 22.584], [7.044, 3.462, 17.094], [2.856, 9.768, 20.891], [9.163, 4.493, 14.088], [10.18, 3.376, 19.235], [10.112, 9.748, 20.887], [3.01, 8.114, 24.596], [4.712, 4.63, 18.884], [4.86, 5.943, 20.477], [0.296, 0.293, 16.159], [6.51, 5.675, 24.544], [6.412, 4.467, 20.942], [6.51, 8.116, 24.601], [3.073, 8.747, 19.078], [6.515, 9.55, 23.073], [8.268, 0.459, 22.589], [3.095, 3.188, 19.364], [8.186, 0.37, 20.332], [6.508, 4.301, 23.07], [9.903, 1.784, 20.423], [10.007, 2.868, 24.598], [3.01, 0.425, 24.538], [8.261, 6.964, 24.172], [3.009, 2.866, 24.596], [7.646, 6.049, 15.666], [6.574, 6.844, 19.967], [1.262, 8.434, 22.774], [10.006, 5.676, 24.54], [3.013, 9.55, 23.071], [4.749, 10.267, 15.534], [9.526, 1.266, 13.827], [8.408, 9.504, 18.911], [4.239, 7.266, 17.952], [3.346, 5.653, 17.049], [2.138, 6.683, 15.751], [9.461, 3.88, 11.328], [6.857, 3.724, 14.706], [3.018, 1.789, 20.785], [6.834, 9.054, 12.368], [9.168, 9.716, 14.489], [1.385, 4.576, 18.967], [10.148, 4.628, 20.955], [2.108, 4.364, 12.747], [3.03, 4.566, 20.926], [9.271, 6.422, 14.376], [0.094, 6.168, 12.451], [2.833, 1.137, 15.233], [6.426, 7.114, 17.004], [6.627, 1.786, 20.609], [9.832, 0.455, 11.94], [3.123, 9.895, 17.179], [9.967, 8.368, 16.803]]}, "structure_after_r2SCAN": {"cell_angstrom": [10.5, 10.5, 30.0], "elements": "O O Si O O O O Si Si O O Si O O O Si O O Si Si Si O O Si O O O Si O O Si Si O O O O O Si Si O O O Si Si O O Si O O Si O O O O O O O O O Si O Si Si O O O O Si Si O O Si O Hf O Hf O Hf Hf O O Hf Hf O O O O Hf O O O O O O O Hf O Hf O Hf O Hf O O Hf O O Hf O O O Hf O Hf O O O O O Hf O O O Hf O O O O Hf Hf O Hf Hf Hf O O O Hf O O O O O Hf Po Po O O Po O La La O O O O O Po O Po O O Po O O O O", "tags": "01110100010100111001001000001100110001001010111011101010000110101111011111221112112122221122211211111212211122222222111112111212122112122221122211111111111111111111111", "positions_angstrom": [[2.293, 9.936, 7.375], [5.62, 0.334, 10.901], [7.864, 7.799, 11.831], [0.253, 6.659, 9.976], [10.026, 10.475, 7.58], [9.416, 8.246, 11.606], [7.614, 9.796, 6.271], [3.198, 8.731, 6.78], [0.568, 2.601, 8.848], [9.042, 4.26, 19.178], [9.346, 1.275, 5.483], [5.495, 9.726, 12.072], [1.461, 1.271, 8.856], [9.196, 4.045, 5.614], [7.991, 4.74, 10.059], [6.817, 5.783, 9.856], [4.129, 8.409, 15.076], [6.15, 9.936, 8.427], [1.002, 10.329, 8.274], [2.798, 7.653, 14.651], [3.392, 6.002, 7.657], [3.493, 7.612, 7.933], [8.461, 2.32, 13.059], [0.441, 7.893, 5.98], [5.853, 1.203, 6.465], [0.282, 7.858, 7.622], [1.754, 5.787, 7.723], [6.083, 5.442, 6.922], [4.376, 8.65, 11.544], [1.042, 2.829, 12.727], [0.398, 6.431, 8.432], [9.341, 2.633, 6.404], [5.528, 5.193, 10.669], [3.419, 3.815, 11.259], [2.081, 8.043, 5.708], [0.166, 2.857, 7.306], [4.703, 9.292, 6.299], [3.991, 4.976, 10.259], [6.062, 10.117, 6.81], [10.09, 9.16, 5.399], [3.21, 6.37, 10.668], [6.029, 2.026, 8.926], [3.144, 7.645, 11.668], [9.2, 10.286, 6.175], [0.263, 9.823, 9.706], [0.851, 3.9, 9.717], [10.761, 9.22, 15.625], [9.614, 5.577, 7.836], [2.091, 1.928, 18.912], [4.006, 2.502, 15.452], [9.803, 1.946, 9.79], [6.267, 6.156, 8.365], [5.569, 2.228, 15.331], [4.55, 5.86, 6.455], [1.461, 8.547, 14.686], [10.116, 6.56, 5.468], [7.469, 5.895, 6.149], [5.995, 3.833, 6.926], [8.076, 2.392, 7.383], [6.502, 0.546, 9.57], [5.071, -0.079, 13.449], [9.087, 5.544, 6.26], [9.632, 0.383, 10.323], [3.85, 4.76, 8.626], [1.681, 8.318, 11.463], [3.543, 3.67, 14.416], [10.523, 2.816, 17.281], [0.31, 7.457, 11.368], [6.465, 2.39, 7.408], [1.844, 9.906, 18.795], [7.218, 7.228, 10.485], [9.003, 2.267, 17.095], [8.744, 1.658, 15.622], [8.893, 5.706, 20.521], [5.496, 0.313, 22.596], [8.988, 1.575, 24.175], [5.537, 5.587, 16.024], [1.916, 0.552, 20.552], [2.023, 5.914, 20.387], [7.234, 2.726, 24.604], [8.045, 0.192, 9.969], [5.62, 0.437, 20.463], [10.734, 4.161, 23.073], [2.104, 7.252, 18.77], [5.496, 5.563, 22.59], [10.741, 0.284, 24.549], [1.985, 0.318, 22.592], [5.49, 6.822, 24.172], [6.703, 8.594, 15.836], [7.267, 9.71, 21.038], [10.744, 7.976, 24.602], [8.992, 8.291, 22.789], [5.493, 8.29, 22.784], [10.486, 6.874, 20.092], [3.1, 7.02, 13.178], [5.489, 1.575, 24.175], [5.48, 9.548, 19.094], [2.32, 0.857, 17.146], [7.947, 6.608, 12.968], [7.178, 3.087, 19.188], [3.492, 2.863, 16.986], [1.986, 1.576, 24.174], [3.925, 6.965, 20.419], [1.985, 3.042, 22.782], [1.988, 6.826, 24.169], [5.478, 1.956, 18.937], [8.651, 1.564, 18.536], [10.786, 8.496, 18.891], [7.245, 0.285, 24.547], [5.488, 3.037, 22.78], [3.738, 5.533, 24.534], [10.741, 9.413, 23.076], [8.984, 5.568, 22.592], [3.737, 4.156, 23.07], [8.986, 3.042, 22.784], [1.98, 5.566, 22.589], [7.749, 3.365, 17.142], [3.55, 9.631, 20.882], [9.526, 4.543, 14.024], [10.864, 3.251, 19.264], [10.824, 9.616, 20.899], [3.738, 7.973, 24.6], [5.38, 4.557, 18.872], [5.547, 5.797, 20.508], [0.761, 0.145, 16.222], [7.239, 5.533, 24.548], [7.143, 4.341, 20.94], [7.238, 7.975, 24.606], [3.713, 8.681, 19.054], [7.244, 9.408, 23.078], [8.996, 0.318, 22.593], [3.816, 3.065, 19.361], [8.9, 0.266, 20.371], [7.237, 4.16, 23.074], [10.62, 1.677, 20.482], [10.736, 2.727, 24.602], [3.738, 0.284, 24.542], [8.99, 6.823, 24.176], [3.737, 2.725, 24.6], [8.08, 5.975, 15.726], [7.255, 6.696, 19.939], [1.991, 8.293, 22.778], [10.735, 5.534, 24.544], [3.742, 9.409, 23.075], [5.149, 10.088, 15.509], [9.93, 1.136, 13.78], [9.092, 9.423, 18.934], [4.688, 7.271, 17.767], [3.757, 5.603, 17.067], [2.546, 6.336, 15.581], [9.594, 3.919, 11.344], [7.341, 3.629, 14.832], [3.742, 1.649, 20.764], [6.935, 9.008, 12.328], [9.592, 9.572, 14.546], [2.075, 4.474, 18.978], [10.866, 4.503, 20.954], [2.298, 4.303, 12.9], [3.75, 4.428, 20.931], [9.509, 6.478, 14.292], [0.325, 6.209, 12.432], [3.234, 1.072, 15.262], [6.82, 7.013, 16.996], [7.333, 1.668, 20.608], [9.922, 0.342, 11.906], [3.712, 9.963, 17.229], [10.463, 8.201, 16.842]]}, "run_times": ["melt and quench of 2 cells with the learned potential PET-MAD, 64 runs (167 atoms): 2,121 to 5,614 s each on 4 vCPUs (AMD EPYC, Intel Xeon).", "r²SCAN relaxation, 128 runs (167 atoms): 525 to 2,650 s each on 16 vCPUs (AMD EPYC, Intel Xeon).", "HSE06 single point, 4 runs (167 atoms): 605 to 1,013 s each on 16 vCPUs (AMD EPYC)."]}